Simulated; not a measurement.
{"material": "amorphous Zr₂Al₂O₇", "defect": "interstitial Br", "method": "These results are calculated by density functional theory, in the hybrid HSE06 unless a key names another functional. The film is modelled by 6 periodic cells, with no surface, which were chosen from 8 for a low energy and a wide gap. First the learned potential PET-MAD-S 1.6 quenched them from the melt at about 60 K/ps, with springs to keep hot anions from pairing. r²SCAN then aged each by keeping whichever of over 100 local disturbances lowered it, and r²SCAN+rVV10 relaxed it to zero stress. Plain r²SCAN then relaxed its atoms once more. Each site is a random hollow of a cell. The film only relaxes about the defect, and isn't melted or annealed with it, so an impurity that was there during growth may be bonded otherwise. The search can move the defect by a bond or more, and to another place at each charge. Our plane-wave PAW DFT code relaxed each charge at fixed volume and spin, first in r²SCAN (500 eV) from distorted starts and from the neighbouring charges' structures, and then in HSE06 (450 eV) from the best of those, at Γ. Spin–orbit coupling and zero-point motion are left out. Charged cells have Kumagai and Oba's correction, and vertical levels that of Gake et al., both in our own code, with the film's dielectric constants from perturbation theory in r²SCAN, at Γ in one to three of its cells.", "known_error": "In our tests, mostly on vacancies, H and main-group guests in oxides and nitrides, a site's thermodynamic level in HSE06 moved by 0.05 eV in VASP at the same structures (root mean square), by 0.2 in a cell four times as large, and by 0.2 with 60% more starts, which moved a mean of six sites by 0.1. Most hardly moved, and a few by 1 eV or more. Those starts moved HSE06's vertical levels by 0.4 eV, and formation energies in both HSE06 and r²SCAN by 0.2, apart from two sites in Si₃N₄. Where we compared them, HSE06's gaps of such cells lay from about 1.5 eV under measured ones (SiO₂ and AlN) to about 1 over (Nb₂O₅), so whether a level near an edge is in a real film's gap isn't settled.", "check_against_measurements": "In HSE06, eleven vertical levels in amorphous oxides were 0.9 eV from measured absorption, photoemission and detrapping energies (root mean square), which misses our bar of 0.6, though an absorption also has the attraction that these leave out. The error in a change was 1.2 eV, against 2.1 for predicting none. HSE06's thermodynamic levels in two silicate glasses failed against redox potentials in melts: under 80% of pairs were in order, and changes were worse than predicting none. A melt compensates each charge and these cells don't, and the errors follow the defect's charge, by about 1 eV for each unit.", "definitions": "A level is the Fermi level at which two relaxed charges are equal in energy, whatever barrier lies between them. A vertical level keeps the atoms of its first charge, and has no attraction between electron and hole. Each method's edges are its own highest filled and lowest empty levels of the same cell with nothing added. They can be tail states, and they and the film's own traps can lie on the miscoordinated atoms that a fast quench leaves. U is the level at which a charge gains an electron less that at which it loses one. It is given only at sites where every carrier is on or beside the defect, so its mean needn't be the difference of the mean levels. A carrier counts as spread if under about half of it lies in a sphere of 15 atoms' volume. So small a cell can't hold a shallow, hydrogen-like state. A state with no unpaired electron is spin-restricted. Each method has its own state of each charge, which is the lowest that it found, except that one with a spread carrier has to be 0.7 eV lower to count, and one with a carrier trapped elsewhere 0.5 eV. Charges that weren't tried can be lower, as the film itself can trap further carriers. A bond is any contact within 0.45 Å of the covalent radii's sum that no third atom bridges at over 80°. Formation energies have the Fermi level at the method's own valence edge, and exchange atoms with solid Br₂. They leave out what the glass itself gained, where undoing the defect shows a gain. An atom's spin or share is that in its Voronoi cell.", "charges_tried": ["+1", "0", "−1"], "site": "3 of 6", "place_angstrom": [8.32, 0.03, 2.4], "the_host_cells_atoms_by_number_of_bonds_in_r2scan": {"Al": {"4": 6, "5": 11, "6": 3}, "O": {"2": 1, "3": 41, "4": 27, "5": 1}, "Zr": {"6": 5, "7": 9, "8": 6}}, "structure_before_relaxing_made_from_the_r2scan_host": {"lattice_angstrom": [[10.714, -0.112, -0.117], [-0.111, 10.955, 0.181], [-0.117, 0.184, 10.579]], "positions_angstrom": {"Al1": [8.22, 5.97, 4.53], "Al2": [-0.12, 9.54, 8.45], "Al3": [1.67, 11.92, 8.99], "Al4": [3.03, 5.37, 9.95], "Al5": [2.36, 6.04, 5.57], "Al6": [3.88, 1.42, 3.73], "Al7": [2.24, 8.37, 7.06], "Al8": [3.09, 9.42, 4.25], "Al9": [5.32, 5.04, 1.35], "Al10": [0.44, 10.5, 5.94], "Al11": [8.19, 6.18, 1.5], "Al12": [6.21, 10.92, 4.42], "Al13": [10.07, 7.25, 6.2], "Al14": [9.05, 4.87, 7.51], "Al15": [2.43, 8.72, 9.98], "Al16": [0.48, 9.7, 2.77], "Al17": [6.4, 0.67, 9.99], "Al18": [9.58, 0.92, 4.0], "Al19": [8.04, 8.99, 10.18], "Al20": [10.27, 1.46, 7.39], "O21": [3.46, 7.43, 6.14], "O22": [1.35, 4.75, 6.34], "O23": [5.18, 2.95, 7.46], "O24": [4.55, 4.38, 10.53], "O25": [7.58, 3.0, 1.59], "O26": [10.49, 10.19, 4.18], "O27": [0.03, 1.33, 9.42], "O28": [7.52, 8.66, 8.51], "O29": [3.18, 10.85, 3.2], "O30": [9.52, 5.05, 0.88], "O31": [9.71, 9.64, 9.77], "O32": [1.08, 7.31, 6.11], "O33": [3.54, 7.08, 9.63], "O34": [7.69, 10.77, 10.78], "O35": [8.66, 0.64, 7.5], "O36": [5.28, 4.23, 2.88], "O37": [8.04, 10.95, 4.48], "O38": [4.25, 8.09, 3.63], "O39": [9.62, 4.55, 9.16], "O40": [3.62, 9.01, 1.01], "O41": [9.45, 2.41, 0.06], "O42": [1.24, 5.3, 9.75], "O43": [9.86, 9.13, 6.68], "O44": [9.32, 5.28, 5.77], "O45": [4.66, 10.03, 5.07], "O46": [3.22, 2.28, 2.34], "O47": [9.79, 1.19, 2.27], "O48": [10.56, 1.17, 5.52], "O49": [6.85, 3.41, 5.56], "O50": [5.54, 9.14, 7.09], "O51": [0.85, 3.25, 1.36], "O52": [8.86, 7.26, 0.18], "O53": [2.43, 5.87, 3.78], "O54": [8.99, 2.66, 4.07], "O55": [9.31, 3.02, 7.04], "O56": [4.94, 0.8, 0.14], "O57": [1.74, 8.62, 3.27], "O58": [7.41, 7.53, 2.46], "O59": [2.77, 5.2, 1.28], "O60": [2.07, 10.51, 10.01], "O61": [8.18, 5.06, 3.06], "O62": [6.55, 6.13, 5.12], "O63": [6.73, 2.38, 9.48], "O64": [6.9, 5.35, 0.56], "O65": [1.14, 8.31, 8.6], "O66": [1.11, 2.54, 7.71], "O67": [3.78, 1.5, 5.49], "O68": [9.22, 7.45, 4.58], "O69": [6.28, -2.27, 10.36], "O70": [6.42, 0.61, 5.99], "O71": [7.17, 8.8, 5.33], "O72": [0.19, 4.42, 3.54], "O73": [3.35, 1.3, 7.99], "O74": [9.58, 9.36, 1.94], "O75": [1.88, 2.93, 4.71], "O76": [3.47, 9.21, 8.28], "O77": [1.38, 7.54, 0.54], "O78": [9.65, 6.64, 7.86], "O79": [4.77, 6.65, 1.66], "O80": [1.06, -0.05, 1.41], "O81": [2.39, 2.13, 10.19], "O82": [5.61, 6.62, 7.51], "O83": [6.43, 9.87, 2.97], "O84": [0.66, 10.96, 7.73], "O85": [7.36, 4.45, 8.02], "O86": [3.86, 4.81, 5.86], "O87": [3.2, 4.16, 8.53], "O88": [5.94, 11.2, 8.5], "O89": [2.13, 9.81, 5.86], "O90": [5.67, 1.46, 3.52], "Zr91": [3.04, 0.32, 0.98], "Zr92": [10.71, 3.5, 5.26], "Zr93": [9.77, 0.45, 11.0], "Zr94": [5.72, 4.83, 6.61], "Zr95": [4.5, 0.0, 6.83], "Zr96": [7.2, 2.18, 7.24], "Zr97": [2.76, 7.1, 2.16], "Zr98": [7.54, 9.91, 7.02], "Zr99": [5.23, 8.06, 8.8], "Zr100": [9.63, 3.32, 2.13], "Zr101": [2.14, 3.94, 2.8], "Zr102": [8.36, 9.04, 3.54], "Zr103": [10.45, 6.58, 9.86], "Zr104": [5.53, 8.5, 1.83], "Zr105": [5.37, 7.84, 5.46], "Zr106": [7.83, 4.01, 10.19], "Zr107": [4.36, 2.7, 9.4], "Zr108": [0.49, 3.38, 9.95], "Zr109": [6.79, 3.18, 3.46], "Zr110": [2.87, 3.12, 6.61], "Br111": [8.32, 0.03, 2.4]}}, "gap_in_hse06_ev": 5.06, "gap_in_r2scan_ev": 3.94, "levels": [{"charges": "+1/0", "above_valence_edge_in_hse06_ev": 2.13, "below_conduction_edge_in_hse06_ev": 2.93, "above_valence_edge_in_r2scan_ev": 1.25}, {"charges": "0/−1", "above_valence_edge_in_hse06_ev": 1.2, "below_conduction_edge_in_hse06_ev": 3.86, "above_valence_edge_in_r2scan_ev": 0.55}, {"charges": "+1/−1", "above_valence_edge_in_hse06_ev": 1.67, "below_conduction_edge_in_hse06_ev": 3.4, "above_valence_edge_in_r2scan_ev": 0.9}], "vertical_levels": [{"from_charge": "0", "to_charge": "+1", "above_valence_edge_in_hse06_ev": -0.14, "below_conduction_edge_in_hse06_ev": 5.21, "notes_on_hse06": ["Here it lies within the valence band."]}, {"from_charge": "0", "to_charge": "−1", "above_valence_edge_in_hse06_ev": 3.05, "below_conduction_edge_in_hse06_ev": 2.01}], "u_by_charge_in_hse06_ev": {"0": -0.92}, "gained_by_the_glass_itself_in_hse06_ev": 0.08, "gained_by_the_glass_itself_in_r2scan_ev": 0.05, "states_in_hse06": [{"charge": "+1", "unpaired_electrons": 0, "carriers": "on or beside the defect", "lowest_of_the_charges_tried_at_fermi_levels": "below 1.67 eV", "formation_energy_in_r2scan_ev": 1.61, "correction_included_in_hse06_ev": 0.32, "bonds_of_the_added_Br": "O at 1.88, O at 2.09 Å", "new_bonds_between_anions": ["O56–Br111 at 2.09 Å", "O90–Br111 at 1.88 Å"], "unpaired_electrons_tried_in_either_method": [0, 2], "starts": {"HSE06": 2, "r²SCAN": 23}, "largest_force_ev_per_angstrom": 0.031, "relaxed_positions_of_atoms_that_moved_over_0.15_angstrom": {"Al4": [2.83, 5.54, 9.8], "Al6": [3.01, 1.51, 3.94], "Al9": [5.17, 5.02, 1.25], "Al17": [6.42, 0.47, 9.78], "O21": [3.57, 7.37, 6.04], "O22": [1.43, 4.65, 6.2], "O24": [5.27, 3.93, 10.56], "O29": [2.68, 10.9, 3.35], "O30": [9.57, 5.16, 1.02], "O38": [4.15, 8.19, 3.53], "O39": [9.44, 4.6, 9.28], "O42": [1.11, 5.3, 9.65], "O50": [5.52, 8.97, 6.94], "O51": [0.83, 3.38, 1.24], "O53": [2.48, 5.85, 3.63], "O56": [4.88, 0.58, -0.2], "O59": [3.15, 5.04, 1.02], "O63": [6.76, 2.16, 9.29], "O75": [1.92, 2.77, 4.6], "O82": [5.58, 6.42, 7.97], "O83": [6.41, 9.7, 3.2], "O87": [3.32, 4.26, 8.65], "O88": [5.89, 10.74, 8.45], "O90": [5.94, 1.5, 3.5], "Zr94": [5.66, 4.92, 6.74], "Zr101": [2.16, 3.98, 2.63], "Zr103": [10.31, 6.54, 9.94], "Zr105": [5.4, 7.96, 5.21], "Zr106": [7.51, 3.93, 10.3], "Zr108": [0.32, 3.39, 9.88], "Zr109": [6.78, 3.47, 3.52], "Br111": [5.54, 1.09, 1.71]}}, {"charge": "0", "unpaired_electrons": 1, "carriers": "on or beside the defect", "formation_energy_in_r2scan_ev": 2.87, "bonds_of_the_added_Br": "O at 2.28, Al at 2.49, Zr at 2.81 Å", "atoms_with_most_spin": [{"atom": "Br111", "spin": 0.45}, {"atom": "O25", "spin": 0.42, "from_the_added_atom_angstrom": 2.3, "bonds": "Zr at 2.10, Zr at 2.18, Zr at 2.20, Br at 2.28 Å"}], "other_minima": [{"uncorrected_energy_over_this_in_hse06_ev": 0.09, "unpaired_electrons": 1}, {"uncorrected_energy_over_this_in_hse06_ev": 2.5, "unpaired_electrons": 1, "carriers": "some trapped elsewhere in the film"}], "unpaired_electrons_tried_in_either_method": [1], "starts": {"HSE06": 3, "r²SCAN": 23}, "largest_force_ev_per_angstrom": 0.022, "relaxed_positions_of_atoms_that_moved_over_0.15_angstrom": {"Al1": [8.17, 6.0, 4.68], "Al2": [0.09, 9.44, 8.38], "Al4": [2.84, 5.56, 9.79], "Al5": [2.47, 5.89, 5.41], "Al6": [3.7, 1.55, 3.77], "Al7": [2.37, 8.21, 6.95], "Al9": [5.21, 4.99, 1.24], "Al11": [8.21, 6.18, 1.66], "Al12": [6.15, 11.03, 4.51], "Al14": [8.99, 4.93, 7.68], "Al17": [6.43, 0.38, 9.89], "Al19": [8.14, 8.91, 10.09], "O21": [3.63, 7.32, 5.99], "O22": [1.45, 4.49, 6.06], "O24": [5.34, 3.87, 10.57], "O25": [7.6, 3.11, 1.74], "O28": [7.49, 8.49, 8.49], "O29": [3.04, 10.93, 3.22], "O30": [9.78, 5.32, 1.25], "O31": [9.91, 8.95, 9.65], "O32": [1.21, 7.08, 6.07], "O34": [8.04, 10.7, 10.2], "O35": [8.65, 0.65, 7.32], "O38": [4.13, 8.17, 3.51], "O39": [9.38, 4.73, 9.4], "O41": [9.37, 2.52, 0.15], "O42": [1.1, 5.36, 9.63], "O43": [10.07, 9.06, 6.63], "O44": [9.26, 5.16, 5.85], "O46": [3.32, 2.16, 2.05], "O47": [10.04, 1.37, 2.36], "O50": [5.54, 8.91, 6.95], "O51": [0.89, 3.41, 1.23], "O52": [8.7, 7.23, 0.29], "O53": [2.49, 5.82, 3.57], "O55": [9.36, 3.05, 7.25], "O56": [4.88, 0.62, -0.06], "O58": [7.42, 7.54, 2.63], "O59": [3.24, 5.04, 0.98], "O61": [8.13, 5.06, 3.22], "O62": [6.52, 6.2, 5.35], "O63": [6.77, 2.09, 9.25], "O64": [6.96, 5.35, 0.71], "O65": [1.32, 8.21, 8.47], "O67": [3.56, 1.21, 5.58], "O69": [6.35, -1.99, 10.43], "O71": [7.35, 8.78, 5.45], "O72": [0.44, 4.03, 3.64], "O74": [9.49, 9.52, 1.97], "O75": [2.77, 2.99, 4.36], "O82": [5.6, 6.41, 8.13], "O83": [6.34, 9.67, 3.29], "O87": [3.37, 4.26, 8.71], "O88": [5.85, 10.64, 8.53], "O89": [2.1, 9.67, 5.81], "O90": [5.53, 1.59, 3.76], "Zr92": [10.49, 3.52, 5.37], "Zr93": [9.71, 0.61, 11.12], "Zr94": [5.62, 4.95, 6.84], "Zr95": [4.43, -0.17, 6.85], "Zr100": [9.72, 3.47, 2.18], "Zr101": [2.36, 3.87, 2.59], "Zr103": [10.32, 6.74, 9.98], "Zr105": [5.43, 7.99, 5.17], "Zr106": [7.49, 3.9, 10.23], "Zr108": [0.36, 3.47, 9.89], "Zr109": [6.66, 3.33, 3.61], "Zr110": [2.97, 2.98, 6.51], "Br111": [7.26, 0.86, 1.59]}}, {"charge": "−1", "unpaired_electrons": 0, "lowest_of_the_charges_tried_at_fermi_levels": "above 1.67 eV", "formation_energy_in_r2scan_ev": 3.41, "correction_included_in_hse06_ev": -0.12, "bonds_of_the_added_Br": "Al at 2.35, Zr at 2.93, Zr at 3.06 Å", "unpaired_electrons_tried_in_either_method": [0], "starts": {"HSE06": 1, "r²SCAN": 15}, "largest_force_ev_per_angstrom": 0.025, "relaxed_positions_of_atoms_that_moved_over_0.15_angstrom": {"Al1": [8.2, 5.98, 4.69], "Al2": [0.13, 9.43, 8.4], "Al4": [2.84, 5.55, 9.79], "Al5": [2.49, 5.89, 5.4], "Al6": [3.71, 1.55, 3.77], "Al7": [2.38, 8.2, 6.93], "Al9": [5.22, 5.03, 1.23], "Al11": [8.22, 6.16, 1.66], "Al12": [6.12, 11.02, 4.56], "Al13": [10.22, 7.23, 6.24], "Al14": [8.99, 4.9, 7.69], "Al17": [6.43, 0.39, 9.89], "Al19": [8.15, 8.86, 10.08], "O21": [3.64, 7.34, 5.95], "O22": [1.46, 4.48, 6.04], "O24": [5.33, 3.88, 10.58], "O25": [7.64, 3.1, 1.73], "O28": [7.5, 8.42, 8.49], "O29": [3.04, 10.92, 3.22], "O30": [9.78, 5.27, 1.24], "O31": [9.93, 8.92, 9.64], "O32": [1.22, 7.06, 6.08], "O34": [8.07, 10.66, 10.08], "O35": [8.65, 0.66, 7.28], "O38": [4.12, 8.18, 3.5], "O39": [9.38, 4.69, 9.42], "O42": [1.1, 5.33, 9.65], "O43": [10.11, 9.04, 6.65], "O44": [9.27, 5.14, 5.86], "O46": [3.32, 2.16, 2.04], "O47": [9.93, 1.29, 2.34], "O50": [5.57, 8.91, 6.94], "O51": [0.88, 3.35, 1.24], "O52": [8.75, 7.2, 0.3], "O53": [2.49, 5.82, 3.56], "O55": [9.37, 3.04, 7.25], "O56": [4.82, 0.66, -0.11], "O58": [7.46, 7.55, 2.6], "O59": [3.25, 5.06, 0.99], "O61": [8.14, 5.07, 3.22], "O62": [6.54, 6.21, 5.32], "O63": [6.76, 2.08, 9.26], "O65": [1.35, 8.18, 8.47], "O67": [3.56, 1.22, 5.59], "O68": [9.35, 7.35, 4.63], "O69": [6.39, -2.13, 10.44], "O70": [6.34, 0.56, 6.14], "O71": [7.5, 8.71, 5.58], "O72": [0.44, 3.99, 3.63], "O75": [2.78, 2.99, 4.35], "O82": [5.59, 6.4, 8.08], "O83": [6.29, 9.41, 3.62], "O87": [3.34, 4.26, 8.7], "O88": [5.83, 10.57, 8.58], "O89": [2.07, 9.66, 5.81], "O90": [5.54, 1.57, 3.75], "Zr92": [10.5, 3.51, 5.36], "Zr93": [9.68, 0.54, 11.1], "Zr94": [5.66, 4.95, 6.79], "Zr95": [4.42, -0.17, 6.87], "Zr98": [7.48, 9.86, 7.18], "Zr101": [2.35, 3.87, 2.59], "Zr102": [8.42, 9.01, 3.7], "Zr103": [10.34, 6.71, 9.98], "Zr105": [5.5, 8.04, 5.16], "Zr106": [7.48, 3.86, 10.31], "Zr108": [0.34, 3.42, 9.9], "Zr109": [6.7, 3.31, 3.52], "Zr110": [2.98, 2.98, 6.51], "Br111": [7.07, 0.34, 1.6]}}]}